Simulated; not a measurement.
{"formula": "TiPtGe", "space_group": "F-43m", "property": "point defect", "of": {"defect": "P on Ge's site"}, "method": {"name": "DD-RSH-CAM supercell at one k-point, with the atoms held where r²SCAN left them after a search in PBEsol, and corrected for its size", "program": "VASP 6.6.1, with our DFT code for the band gap and the permittivities, and pydefect 0.10.1 for the correction", "known_error": "Seventeen donors' levels were 0.19 eV from measured ones on average, but the six deeper than 0.1 eV were 0.4 off and the worst 1.7."}, "notes": ["Charges from +1 to −1 were calculated, in a supercell of 48 atoms whose images lie 10.3 Å apart. There, at one mean-value k-point, away from Γ, VASP relaxed eight defect structures with PBEsol, and then, with r²SCAN, the best at each charge that the defect held. A relaxation stops, often at its first step in the second functional, once it is predicted to gain under 4 meV more in the first or 8 meV in the second, and that gain is counted. One that runs out of steps may have up to 50 meV left. The size correction (after Kumagai and Oba) uses a static permittivity of 22.", "Only the nearest neighbours are listed, so longer bonds may be left out.", "A shallow level's depth isn't the hybrid's own, since the model takes its mass and permittivity from the study in r²SCAN.", "The remaining notes are on the crystal's structure and ground state.", "In an intermetallic compound, boride, carbide or silicide of a transition metal, the gap in r²SCAN can be too wide as well as too narrow.", "With spin–orbit coupling a gap in r²SCAN is usually too narrow, so it needn't be nearer the real one than the gap without."], "caution": "Some of these results are doubtful; see the notes after them.", "structure": {"cell": {"a": 5.948}, "sites": [["Ti", "4a", 0, 0, 0], ["Pt", "4c", 0.25, 0.25, 0.25], ["Ge", "4b", 0.5, 0.5, 0.5]], "relaxed_in": "r²SCAN", "starting_structure": "a calculated one from the Materials Project"}, "values": {"host_band_gap_eV": 1.39, "stable_charges": [1, 0], "further_charges_may_be_stable": true, "transition_levels": [{"charges": "+1/0", "above_valence_band_eV": 1.38, "below_conduction_band_eV": 0.02, "kind": "shallow donor"}]}, "ground_state": {"method": "r²SCAN", "program": "our DFT code", "energy_above_hull_meV_per_atom": 0, "magnetic_order": "none"}, "notes_on_the_results": {"notes": ["VASP then ran DD-RSH-CAM on two of the defect's structures and on the perfect cell, with the atoms held. Those are the states that were stable in r²SCAN or might become so, and the hybrid hasn't tested any other charge. The valence-band top is the perfect cell's highest level, moved by r²SCAN's step from its k-point to the true top, and the gap of 1.4 eV is DD-RSH-CAM's by our DFT code. These values leave out spin–orbit coupling, which narrows the ground state's gap by 0.13 eV. DD-RSH-CAM's share of exact exchange falls from 100% at short range to 6% at long range, which is the inverse of the crystal's electronic permittivity, and is half way between at 0.3 Å. Where a band edge is made of d levels whose shell isn't full, DD-RSH-CAM's gap can be far too wide: by 1 to 3 eV in the monoxides from MnO to NiO (Liu et al., 2020, J. Phys.: Condens. Matter 32, 015502). In our tests it is 0.7 eV too wide in TiO₂, whose shell is empty, and in LiCoO₂, whose cobalt has no moment, it is 6.5 eV where HSE06 gives 4.2.", "As the Fermi level rises through the gap, the defect's charge goes from +1 to 0. (+1/0) is shallow: no deeper state of its electron was found, and a hydrogen-like model with a calculated band mass of 0.59 free-electron masses binds it by roughly 0.016 eV. No negative state was found to be stable in the gap.", "Counting from the valence-band top, the study from r²SCAN's energies, in HSE06's gap of 1.6 eV, has (+1/0) shallow, about 0.016 eV from the conduction-band bottom by a hydrogen-like model.", "At a charge of +1, it has 4 Pt at 2.51 Å and 6 Ti at 2.99 Å, where Ge had 4 Pt at 2.58 Å and 6 Ti at 2.97 Å.", "In DD-RSH-CAM some of the charge is in a band at a charge of 0, so that state is left out.", "This method can miss carriers that trap themselves on low-spin Co in its oxides, so it may miss one on Pt here, and a shallow level may in truth be deep. At a charge of −1 the extra electrons spread widely from each of the search's usual starting structures that settled in PBEsol, whose conduction band lies too low. So four distorted starting structures were relaxed again at a k-point where that band lies 0.35 eV higher. None gave a settled structure with those electrons localised in the gap. A DX centre isn't ruled out.", "These further numbers aren't settled. A state at a charge of 0 isn't counted, since some of the charge is in a band. If it is counted, then by DD-RSH-CAM's own states, at +1 and 0, (+1/0) lies 0.07 eV below the conduction-band bottom. The energy of so spread an electron depends on the cell. At its one k-point, the perfect crystal's lowest empty level lies 0.16 eV above the conduction-band bottom, and the electron gains up to 0.12 eV by exchange with itself."]}, "run_times": {"this_property": ["Our DFT code, r²SCAN DFPT permittivity and Born charges with their ground state (3 atoms, 7×7×7 k-mesh, further k-points of its own for the field's response): 12 s on 4 vCPUs (AMD EPYC).", "Our DFT code, RPA@r²SCAN dielectric matrix at one q-point with its ground state (3 atoms, 2×2×2 k-mesh, 472 empty bands, 150 eV screening cutoff): 4 s on 4 vCPUs (AMD EPYC).", "Our DFT code, DD-RSH-CAM single point (3 atoms, 7×7×7 k-mesh): 18 s on 16 vCPUs (AMD EPYC).", "Our DFT code, DD-RSH-CAM's screened stand-in single point with band energies (3 atoms, 7×7×7 k-mesh, bands at 3 k-points): 45 s on 16 vCPUs (AMD EPYC).", "Our DFT code, r²SCAN single point (3 atoms, 6×6×6 k-mesh): 4 s on 4 vCPUs (AMD EPYC).", "Our DFT code, HSE06 single point with band energies (3 atoms, 7×7×7 k-mesh, bands at 3 k-points): 24 s on 16 vCPUs (AMD EPYC).", "Our DFT code, r²SCAN single point with band energies (3 atoms, 7×7×7 k-mesh, bands at 4 k-points): 6 s on 4 vCPUs (AMD EPYC).", "Our DFT code, r²SCAN DFPT Γ-point phonons, permittivity and Born charges with their ground state (3 atoms, 7×7×7 k-mesh, further k-points of its own for the field's response): 13 s on 4 vCPUs (AMD EPYC).", "pydefect, finite-size charge corrections, 8 runs: 2 s each on 4 vCPUs (Intel Xeon), summing to 16 s.", "Its runs, timed or not, include those on the perfect crystal, and the semilocal search for the defect's structures."]}}